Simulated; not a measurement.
{"fragment": "SiH2OC(CH3)(CHC(CH3)(O))", "formula": "SiC5H9O2", "face": "NiSi(010)", "about": "Part of a network of reactions for the thermal atomic layer deposition of NiSi on itself. The slab was cut from the crystal at rev-vdW-DF2's lattice (a = 5.156, b = 3.364, c = 5.600 Å), and is 6.7 Å thick, with its lowest 40% of atoms held and Ni and Si outermost. In rev-vdW-DF2 its surface energy is 16% above that of the lowest face that was tried, (111), at chemical potentials midway between those of the film's equilibria with its two neighbouring solids. In rev-vdW-DF2's tests of this slab with Cl, CO and an adatom, a finer k-mesh than the energies' moved an energy of adsorption by up to 0.01 eV (0.9%), a wider cell (where the site was the same) by 0.05 eV (3.9%), and more held layers by 0.03 eV (2.3%), where the percentages are of those energies' mean size. Large adsorbates in the wide cell also shift the top atoms sideways, by up to 0.5 Å, which those tests don't cover. ", "method": "Plane-wave PAW DFT. rev-vdW-DF2 made the structures and vibrations, from starts that learned potentials proposed, and r²SCAN+rVV10, optB88-vdW and RPBE are single points on those structures. optB88-vdW is close kin to rev-vdW-DF2, so their agreement shows little, and RPBE has no dispersion, so it binds large fragments too weakly. A star marks what is adsorbed. Each fragment is alone in its cell on a clean face, where a film that grows is crowded and rough. Energies are electronic, with no zero-point energy unless they say so. The slab is Ni40Si40, with its lowest 32 atoms held, in a cell of 1.16 nm² by 25 Å, with a dipole correction. Its k-mesh is 2×2 shifted for structures and 3×3 shifted for energies, which are extrapolated from a Gaussian smearing of 0.2 eV. Each energy had a search for lower electronic states. rev-vdW-DF2's also tested for a magnet, and the other methods have spin only where it found one. Free molecules and solids were relaxed in rev-vdW-DF2 too, in cells and meshes of their own, and each method has one cutoff for them and the slab. Atoms count as bonded within 1.22 times the sum of their covalent radii plus 0.1 Å, and hollows of different stacking aren't told apart. Wavenumbers are with the slab held still, so by the reduced mass the stretch of a bond to one of its atoms is too low, by up to about half where that atom is much the lighter.", "search": "The learned potential PET-MAD relaxed 112 starts, which were made by docking it at random sites. It then tried 96 changes to the lowest. Another learned potential relaxed 144 more starts. DFT relaxed 5 of the proposed structures.", "known_errors": ["Against 9 binding energies of H, O and small molecules on Ru, Rh and Ir, derived from measurements, the mean absolute error was 0.33 eV (29% of the mean size) in rev-vdW-DF2, 0.49 (43%) in r²SCAN+rVV10, 0.33 (29%) in optB88-vdW and 0.29 (25%) in RPBE. In rev-vdW-DF2, all of them were too strong. RPBE's error is mostly that of NH₃ and two alkanes, which it binds too weakly or not at all. In rev-vdW-DF2, 7 differences between them of over 0.2 eV (0.61 on average) were 25% off, and 100% had the right sign. So rev-vdW-DF2 missed our pass mark (0.2 eV and 25%, with differences under 50% off and 85% right in sign). Trends between faces are barely tested. No measured case had a halogen, a precursor or a large ligand, or was on Mo or a compound.", "A random 75 early fragments were searched again, about three times as hard and from another seed. In rev-vdW-DF2 that found a state over 0.1 eV lower (3% of a mean formation energy) in 6 of them, by at most 0.8 eV. The larger ones among them had had about 50 to 65 starts on PET-MAD, where later ones have 112."], "first_starts_that_became_something_else_on_PET-MAD": {"SiHOC(CH3)(CHC(CH3)(O))* + H*": 9, "acac* + SiH2*": 4, "CH3CCHC(CH3)O* + SiH2O*": 3, "cyclo[C(CH3)CHC(CH3)OSiH2O]*": 2, "others": 3}, "formation_energy_eV": {"reaction": "5 CH4(g) + 2 H2O(g) + SiH4(g) → SiH2OC(CH3)(CHC(CH3)(O))* + 9.5 H2(g)", "rev-vdW-DF2": 1.84, "r²SCAN+rVV10": 1.97, "optB88-vdW": 1.88, "RPBE": 4.83, "range": "2.99 eV, 114% of their mean size (0.13 eV without RPBE)", "signs": "agree"}, "in_rev-vdW-DF2": {"bonded": "C to 1 Ni and 1 Si; O to 1 Si (×2); C to 1 Ni; C to 1 Si; Si to 2 Ni and 1 Si; H to 1 Ni", "bonds_to_the_slab_Å": {"C5–Ni(s)": [2.12], "C5–Si(s)": [2.35], "O6–Si(s)": [1.71], "C7–Ni(s)": [2.14], "C9–Si(s)": [1.99], "O14–Si(s)": [1.84], "Si15–Ni(s)": [2.3, 2.71], "Si15–Si(s)": [2.4], "H16–Ni(s)": [1.55]}, "own_bonds_Å": {"C1–C5": 1.5, "C5–O6": 1.42, "C5–C7": 1.41, "C7–C9": 1.51, "C9–C10": 1.53, "C9–O14": 1.55, "O14–Si15": 1.88, "Si15–H16": 1.72, "Si15–H17": 1.5}, "bader_charge_e": -1.85, "bader_charges_e": {"C1": 0.04, "C5": 0.36, "O6": -1.3, "C7": -0.1, "C9": -0.21, "C10": 0.02, "O14": -1.36, "Si15": 1.58}, "work_function_eV": {"clean": 5.01, "with_it": 4.25}, "d_band_centre_of_the_bonded_atoms_when_clean_eV": -1.77, "largest_move_of_a_slab_atom_Å": 0.24, "poses_and_their_eV_above_it_on_the_structures_mesh": [["C to 1 Ni and 1 Si; O to 1 Si (×2); C to 1 Ni; C to 1 Si; Si to 2 Ni and 1 Si; H to 1 Ni", 0.0], ["O to 1 Si (×2); C to 1 Ni; C to 1 Si; Si to 1 Ni and 1 Si; H to 1 Ni", 0.18], ["C to 1 Ni and 1 Si; O to 1 Si; C to 1 Si (×2); Si to 2 Ni; H to 1 Ni", 0.41], ["O to 1 Si; C to 1 Ni; C to 1 Si; Si to 1 Ni and 1 Si; H to 1 Ni", 0.47]], "structure_Å": "C1 0.00 0.00 2.88; H2 -0.84 0.68 3.06; H3 0.50 -0.21 3.84; H4 -0.38 -0.96 2.49; C5 1.00 0.60 1.94; O6 2.07 -0.27 1.60; C7 1.19 1.99 1.80; H8 0.49 2.62 2.35; C9 2.58 2.57 1.68; C10 3.28 2.33 3.01; H11 3.37 1.24 3.15; H12 4.29 2.76 3.06; H13 2.68 2.74 3.84; O14 2.42 4.10 1.50; Si15 4.00 5.12 1.46; H16 5.01 3.73 1.58; H17 4.17 5.41 2.92; Si(s) 1.59 -0.56 -0.02; Ni(s) 0.10 1.22 0.13; Si(s) 3.64 2.09 0.05; Si(s) 1.54 4.57 -0.05; Si(s) 3.68 7.06 0.08; Ni(s) 5.23 3.79 0.05; Ni(s) 5.88 6.25 -0.13"}, "doubts": ["Some of these results are doubtful; see the notes after them."], "notes_on_the_results": {"doubts": ["In DFT 1 of its 5 starts didn't stay whole, and the lowest of those became CH3CCHC(CH3)O* + SiH2O*, so this minimum may be a high and short-lived one, whose energy is no guide to how strongly the face binds it."]}, "run_times": ["a search for a fragment's poses with the learned potential PET-MAD (97 atoms): 626 s on 16 vCPUs (AMD EPYC).", "relaxations with a learned potential, and not DFT (97 atoms): 30 s on one shared H100.", "rev-vdW-DF2 relaxation of a slab, 6 runs (80 to 97 atoms): 40 to 222 s each on 16 vCPUs (AMD EPYC, Intel Xeon).", "rev-vdW-DF2 single point on a slab, with a search for lower electronic states, 3 runs (80 to 97 atoms): 38 to 545 s each on 16 vCPUs (AMD EPYC, Intel Xeon).", "r²SCAN+rVV10 single point on a slab, with a search for lower electronic states, 2 runs (80 to 97 atoms): 141 to 477 s each on 16 vCPUs (AMD EPYC, Intel Xeon).", "optB88-vdW single point on a slab, with a search for lower electronic states, 2 runs (80 to 97 atoms): 35 to 142 s each on 16 vCPUs (AMD EPYC).", "RPBE single point on a slab, with a search for lower electronic states, 2 runs (80 to 97 atoms): 28 to 83 s each on 16 vCPUs (AMD EPYC, Intel Xeon).", "rev-vdW-DF2 force constants of an adsorbate by finite differences in the DFT code, 3 runs (97 atoms): 591 to 1,982 s each on 16 vCPUs (AMD EPYC, Intel Xeon)."]}